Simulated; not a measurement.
{"formula": "FeTi2S4", "space_group": "C2/m", "property": "surface energy and work function", "of": {"face": "(0 0 1)", "termination": "S, with Ti at 0.29 Å beneath it as cut"}, "method": {"name": "r²SCAN on a slab", "program": "dft", "known_error": "In our r²SCAN tests on four faces of Fe and Ni, work functions were 0.25 to 1.0 eV too low, and Fe's mean surface energy matched measurement; other magnets' are untested."}, "notes": ["The slab was started in the crystal's magnetic order, and no other was tried at the face.", "The surface stress is rough: in our test on one face of a metal, it went from 0.8 to 1.9 N/m with the mesh and the thickness.", "The moments are sizes, for each element's outermost atoms, however deep those lie. Each is within a sphere whose radius is about 0.4 of its atom's shortest bond, so a change in that bond at the face changes the value by that alone.", "The cut breaks 9.0 Ti–S (2.49 Å) bonds per nm², for the two new faces together.", "The slab is bare and stoichiometric. A learned potential (PET-OMat) chose its cut and starting positions, from which r²SCAN relaxed it. A reconstruction may have been missed, and no other thickness was tried.", "The remaining notes are on the crystal's structure and ground state.", "Without a U, r²SCAN can turn an insulating sulfide or selenide with moments into a metal, as r²SCAN did GaV₄S₈ in our tests, though most such metals had no gap in HSE06 either.", "r²SCAN can give a metal moments that are too large, or that the real one lacks, and can choose the wrong order.", "r²SCAN puts the magnetic metals Cr, Fe and Co too low in energy beside many of their compounds, so this crystal's energy above the hull may be too high."], "values": {"surface_energy_J_per_m2": 0.45, "work_function_eV": 4.61, "tensile_surface_stress_averaged_over_directions_N_per_m": 0.9, "outer_atoms_move_out_from_slab_middle_A": {"S": 0.07}, "moment_within_spheres_of_topmost_atoms_μB": {"Ti": 0.2, "Fe": 3.06}, "their_moment_within_spheres_in_the_crystal_μB": {"Ti": 0.45, "Fe": 3.05}}, "structure": {"cell": {"a": 12.979, "b": 3.441, "c": 5.982, "beta": 117.46}, "sites": [["Fe", "2a", 0, 0, 0], ["Ti", "4i", 0.2554, 0, 0.2391], ["S", "4i", 0.1208, 0, 0.7928], ["S", "4i", 0.3706, 0, 0.7071]], "relaxed_in": "r²SCAN", "starting_structure": "a calculated one from the Materials Project", "slab": {"atoms": 14, "thickness_A": 10.6, "surface_cell": {"a": 3.44, "b": 6.71, "gamma": 75.2}}}, "ground_state": {"method": "r²SCAN", "program": "dft", "energy_above_hull_meV_per_atom": 2, "magnetic_order": "ferrimagnetic"}, "run_times": {"this_property": ["The learned potential PET-OMat, first guess at the structure, which DFT may not use (7 atoms): 8 s on 4 vCPUs (AMD EPYC).", "The learned potential PET-OMat, screening and relaxations of candidate slabs, 3 runs (at most 96 atoms): from 41 s (1 face) to 5.1 min (16 faces) on 16 vCPUs (AMD EPYC), summing to 6.5 min.", "r²SCAN relaxation in a fixed cell, 3 runs (spin-polarised, cell with vacuum): from 26 s (14 atoms, 66 k-points, 5 steps) to 84 s (28 atoms, 36 k-points, 7 steps) on 16 vCPUs (AMD EPYC), summing to 2.8 min.", "r²SCAN single point, 6 runs (spin-polarised): from 41 s (14 atoms, 144 k-points, cell with vacuum) to 1.7 min (14 atoms, 768 k-points) on 16 vCPUs (AMD EPYC), summing to 7.3 min.", "Together these used 4.4 vCPU-hours.", "These runs were for 3 cuts of its faces together."]}}